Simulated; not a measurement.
{"formula": "YCuMgTe3", "space_group": "P2_1/m", "property": "Seebeck coefficient against doping and temperature", "of": {"carriers": "electrons"}, "method": {"name": "Boltzmann equation at a constant relaxation time, on HSE06's bands with spin–orbit coupling, as our own script fitted them to its levels and r²SCAN's", "program": "The DFT code and BoltzTraP2 26.3.1", "known_error": "In our tests on 16 doped crystals with gaps under 1 eV in r²SCAN, it missed 66 measured coefficients by 20 μV/K in the median, and nine in ten by under 70. Our checks add no k-points between the lines that a note describes, so a value can occasionally be off by several times what they show, above all where many bands cross near an edge, as in a supercell."}, "notes": ["Each mass is that of one parabolic band with as many electrons and the same conductivity or Seebeck coefficient. Those are of the electrons alone, and count the undoped crystal's own among them.", "The values without an axis are for grains of all orientations side by side. In so low a symmetry the axes are the conductivity's principal ones, which are found anew at each doping and temperature.", "While one sign of carrier conducts, the coefficient depends on how the relaxation time changes with energy, and not on its length. The second set of values has scattering in proportion to the density of states, which in doped crystals missed measurements by more, nearly always falling short, and sometimes had the wrong sign.", "Doping only moves the Fermi level in the static crystal's bands, which is crude at 10²¹ per cm³. Phonon drag and polarons are left out, and whether the crystal can be so doped or so heated isn't calculated.", "The remaining notes are on the crystal's structure and ground state.", "r²SCAN+rVV10 puts Cu's and Ag's filled d levels too high, so such a compound's gap is typically 0.6 to 1.1 eV too narrow, and can close."], "caution": "Some of these results are doubtful; see the notes after them.", "values": {"net_doping_per_cm3": [1e+18, 1e+19, 1e+20, 1e+21], "seebeck_coefficient_microvolt_per_K": {"300 K": [-400, -209, -64, -28], "600 K": [-490, -295, -126, -53], "900 K": [-503, -358, -182, -76]}, "seebeck_coefficient_with_scattering_by_density_of_states_microvolt_per_K": {"300 K": [-357, -168, -30, -14], "600 K": [-436, -241, -67, -16], "900 K": [-447, -288, -104, -17]}, "seebeck_coefficient_by_axis_microvolt_per_K": {"best conducting": {"300 K": [-401, -210, -64, -36], "600 K": [-487, -291, -117, -65], "900 K": [-529, -344, -202, -89]}, "second": {"300 K": [-397, -206, -66, -13], "600 K": [-493, -299, -138, -29], "900 K": [-480, -373, -161, -49]}, "third": {"300 K": [-416, -222, -57, -27], "600 K": [-493, -296, -118, -63], "900 K": [-471, -357, -179, -90]}}, "conductivity_over_relaxation_time_1e18_per_ohm_m_s": {"300 K": [0.08, 0.79, 6.7, 40], "600 K": [0.072, 0.71, 6.2, 39], "900 K": [0.068, 0.62, 5.6, 37]}, "conductivity_over_relaxation_time_by_axis_1e18_per_ohm_m_s": {"best conducting": {"300 K": [0.12, 1.2, 10, 74], "600 K": [0.11, 1.1, 9.3, 72], "900 K": [0.096, 0.91, 7.9, 69]}, "second": {"300 K": [0.11, 1.0, 8.6, 38], "600 K": [0.094, 0.92, 8.3, 37], "900 K": [0.095, 0.85, 7.9, 35]}, "third": {"300 K": [0.013, 0.13, 1.3, 6.7], "600 K": [0.013, 0.13, 1.1, 6.8], "900 K": [0.012, 0.11, 0.98, 6.7]}}, "undoped_seebeck_coefficient_microvolt_per_K": {"600 K": -18, "900 K": -33}, "undoped_seebeck_coefficient_with_scattering_by_density_of_states_microvolt_per_K": {"600 K": -106, "900 K": -106}, "undoped_seebeck_coefficient_by_axis_microvolt_per_K": {"best conducting": {"600 K": 266, "900 K": 163}, "second": {"600 K": -662, "900 K": -489}, "third": {"600 K": 249, "900 K": 143}}, "undoped_conductivity_over_relaxation_time_1e18_per_ohm_m_s": {"600 K": 0.00082, "900 K": 0.025}, "undoped_conductivity_over_relaxation_time_by_axis_1e18_per_ohm_m_s": {"best conducting": {"600 K": 0.0015, "900 K": 0.047}, "second": {"600 K": 0.00075, "900 K": 0.022}, "third": {"600 K": 0.0002, "900 K": 0.0058}}, "undoped_carriers_of_each_sign_per_cm3": {"600 K": 5900000000000000.0, "900 K": 2.1e+17}, "fermi_level_above_the_conduction_band_bottom_eV": {"300 K": [-0.06, 0.01, 0.14, 0.46], "600 K": [-0.17, -0.05, 0.12, 0.45], "900 K": [-0.31, -0.13, 0.09, 0.43]}, "conductivity_mass_in_electron_masses": {"300 K": [0.35, 0.36, 0.42, 0.71], "600 K": [0.39, 0.4, 0.45, 0.73], "900 K": [0.45, 0.45, 0.5, 0.76]}, "seebeck_mass_in_electron_masses": {"300 K": [0.48, 0.48, 0.47, 0.93], "600 K": [0.49, 0.49, 0.52, 0.9], "900 K": [0.54, 0.54, 0.59, 0.88]}, "highest_power_factor_over_relaxation_time_1e10_W_per_m_K2_s": {"300 K": 4.3, "600 K": 13, "900 K": 23}, "doping_at_that_power_factor_per_cm3": {"300 K": 6e+20, "600 K": 6e+20, "900 K": 6e+20}, "seebeck_coefficient_at_that_power_factor_microvolt_per_K": {"300 K": -39, "600 K": -69, "900 K": -98}, "with_a_coefficient_of_at_least_100_microvolt_per_K": {"highest_power_factor_over_relaxation_time_1e10_W_per_m_K2_s": {"300 K": 3.8, "600 K": null, "900 K": 23}, "doping_at_that_power_factor_per_cm3": {"300 K": 2e+19, "600 K": null, "900 K": 5e+20}, "seebeck_coefficient_at_that_power_factor_microvolt_per_K": {"300 K": -146, "600 K": null, "900 K": -101}}, "gap_of_these_bands_eV": 0.88}, "structure": {"cell": {"a": 8.207, "b": 4.079, "c": 9.642, "beta": 100.1}, "sites": [["Y", "2e", 0.1862, 0.25, 0.2743], ["Cu", "2e", 0.063, 0.25, 0.5702], ["Mg", "2e", 0.6619, 0.25, 0.1592], ["Te", "2e", 0.0822, 0.25, 0.8454], ["Te", "2e", 0.5947, 0.25, 0.8518], ["Te", "2e", 0.7399, 0.25, 0.4745]], "relaxed_in": "r²SCAN+rVV10", "starting_structure": "a calculated one from the Alexandria database"}, "ground_state": {"method": "r²SCAN+rVV10", "program": "dft", "energy_above_hull_meV_per_atom": 28, "magnetic_order": "none"}, "notes_on_the_results": {"notes": ["The bands are r²SCAN's, corrected by a fit to HSE06's own levels at 38 k-points. Near the edges the fit misses a point that is left out of it by about 3 meV, on average.", "The bands have a gap of 0.88 eV, against a gap of 0.52 eV in r²SCAN with spin–orbit coupling. HSE06 was made self-consistent on a thin k-mesh, which can widen a narrow gap by about 0.05 eV.", "Within 0.3 eV of their bottom, the conduction bands have minima at the zone-boundary point k = (0, 0, 0.5) (one valley) and at Γ (one valley, 0.26 eV higher). Here k is in the reciprocal axes of the conventional cell. Valleys with a barrier of under 15 meV between them count as one. Where two bands cross, the interpolation can make the crossing look like a valley.", "The sums count the calculated bands' states within 1.2 eV of the band edges, with BoltzTraP2's limit on the Fermi function's argument (fd._FD_XMAX) set to 60. For the second set, our script finds the mean squared velocity at each energy in bins of 0.005 meV, on up to eight randomly shifted k-meshes.", "BoltzTraP2 interpolated the bands from 965 k-points that symmetry leaves distinct, and misses further points near the edges by about 1 meV. The crystal's lattice planes lie up to 9.5 Å apart, so each k-point near a band edge was put on a line of 16 across the zone, at right angles to those planes. As a check, the sums were repeated with lines of half as many, and with a Fourier series that is smoother from one line to the next, each time with other random shifts. That changes the given tables of Seebeck coefficients and conductivities by 2% or less, with a coefficient's size taken as at least 86 μV/K and at most 500. Any that it changes by over 5%, or doesn't give, is null, as is an axis's coefficient wherever its conductivity is. So is any mass or power factor that rests on one, or itself changes by over 10%, or whose best doping isn't settled.", "The undoped crystal's own electrons and holes change the coefficient by 10 μV/K or more up to 10¹⁸ per cm³ at 900 K, and the second set's often at heavier doping and lower temperature too. Those values hang on the gap, and on giving electrons and holes the same relaxation time.", "The undoped values hang on the gap, and the coefficient above all on the assumption that electrons and holes have the same relaxation time. At 600 K they hold only for a perfect crystal, since a real one's defects can outnumber so few carriers. At 300 K so few carriers cross the gap that they aren't given.", "The highest power factor is sought among the dopings of 10¹⁷ to 10²¹ per cm³ that give the coefficient the carriers' own sign, and leave the Fermi level within 0.5 eV of the gap. At 300, 600 and 900 K its coefficient is under 100 μV/K in size, so the carriers' own conduction of heat would leave a poor thermoelectric."]}, "run_times": {"this_property": ["r²SCAN single point, 2 runs (12 atoms): 9 s (30 k-points) and 22 s (120 k-points) on 4 vCPUs (AMD EPYC).", "r²SCAN single point with band energies (12 atoms, 84 k-points, bands at 141 k-points): 22 s on 16 vCPUs (AMD EPYC).", "r²SCAN single point with band energies, 2 runs (12 atoms, 84 k-points): 16 s (bands at 10 k-points) and 22 s (bands at 21 k-points) on 4 vCPUs (AMD EPYC).", "r²SCAN+SOC single point with band energies, 9 runs (12 atoms, 60 k-points): from 14 s (bands at 18 k-points) to 54 s (bands at 68 k-points) on 16 vCPUs, summing to 5.3 min.", "Gaussian-process model of a hybrid's correction to the bands, 3 runs: 1 s each on 4 vCPUs (AMD EPYC), summing to 3 s.", "HSE06+SOC single point with band energies, 3 runs (12 atoms, 12 k-points, light settings): from 64 s to 2.3 min (both of those: bands at 9 k-points) on 32 vCPUs, summing to 5.1 min.", "r²SCAN+SOC single point with band energies, 8 runs (12 atoms, 60 k-points, bands at 86 k-points): 43 s to 2.4 min each on 16 vCPUs (Intel Xeon), summing to 12 min.", "BoltzTraP2, band interpolation and Boltzmann transport, 3 runs (12 atoms, 8 bands): from 16 s to 33 s (both of those: 965 irreducible k-points) on 4 vCPUs (AMD EPYC), summing to 74 s.", "BoltzTraP2, band interpolation and search for valleys (12 atoms, 8 bands, 283 irreducible k-points): 9 s on 4 vCPUs (AMD EPYC).", "Together these used 7.5 vCPU-hours."]}}